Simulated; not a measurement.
{"formula": "Ag2GeTe3", "space_group": "Cc", "property": "electric field gradients and quadrupole couplings", "method": {"name": "r²SCAN+rVV10", "program": "dft", "known_error": "In our tests on 74 crystals, 83 quadrupole couplings of various elements lay typically 10% from the measured ones, and within 25% four times in five, though small ones can be far off."}, "notes": ["The gradients are for atoms at rest. Vzz is the tensor's principal value of largest size. A coupling is the size of eQVzz/h, for the isotope's tabulated quadrupole moment Q (Stone, IAEA, INDC(NDS)-0833, 2021). A site's number counts its element's sites in the structure's order.", "Spin–orbit coupling is left out, which can move the gradients at and beside Te. In our tests it moved some heavy elements' by next to nothing, and Bi's in Bi₂Se₃ by over half.", "The remaining notes are on the crystal's structure and ground state.", "r²SCAN+rVV10 puts Cu's and Ag's filled d levels too high, so such a compound's gap is typically 0.6 to 1.1 eV too narrow, and can close.", "With spin–orbit coupling a gap in r²SCAN+rVV10 is usually too narrow, so it needn't be nearer the real one than the gap without."], "caution": "Some of these results are doubtful; see the notes after them.", "values": {"sites": {"Ag1": {"Vzz_1e21_V_per_m2": 9.02, "asymmetry": 0.27}, "Ag2": {"Vzz_1e21_V_per_m2": -2.66, "asymmetry": 0.91}, "Ge": {"Vzz_1e21_V_per_m2": -5.7, "asymmetry": 0.88, "Vzz_axis": "at 30° to its shortest bond (to Te)", "isotope": "73Ge", "quadrupole_coupling_size_MHz": 27.0, "highest_NQR_line_MHz": 4.2}, "Te1": {"Vzz_1e21_V_per_m2": 50.9, "asymmetry": 0.17}, "Te2": {"Vzz_1e21_V_per_m2": 51.3, "asymmetry": 0.07}, "Te3": {"Vzz_1e21_V_per_m2": -44.8, "asymmetry": 0.59}}}, "structure": {"cell": {"a": 7.511, "b": 13.502, "c": 7.538, "beta": 106.66}, "sites": [["Ag", "4a", 0, 0.0944, 0], ["Ag", "4a", 0.0467, 0.2652, 0.5506], ["Ge", "4a", 0.0449, 0.4183, 0.0446], ["Te", "4a", 0.4241, 0.2384, 0.6669], ["Te", "4a", 0.4011, 0.4153, 0.1213], ["Te", "4a", 0.397, 0.073, 0.174]], "relaxed_in": "r²SCAN+rVV10", "starting_structure": "a calculated one from the Open Quantum Materials Database"}, "ground_state": {"method": "r²SCAN+rVV10", "program": "dft", "energy_above_hull_meV_per_atom": 13, "magnetic_order": "none"}, "notes_on_the_results": {"notes": ["By Löwdin's projections, Ge's p orbital along the axis of Vzz holds 0.84 electrons, and the two across it 0.80 each on average. These counts move charge from anions to cations, so they compare only between sites with like neighbours, and to about 0.03 electron. In our tests an imbalance of under 0.2 electron followed the gradient poorly.", "Where the asymmetry is near 1, Vzz's sign and axis say little.", "The remaining notes are on the crystal's structure and ground state.", "The crystal's relaxation moved far from the starting structure."]}, "run_times": {"this_property": ["r²SCAN+rVV10 single point with electric field gradients (12 atoms, 5×5×5 k-mesh): 23 s on 16 vCPUs (AMD EPYC).", "r²SCAN+rVV10 single point (12 atoms, 5×5×5 k-mesh): 15 s on 16 vCPUs (AMD EPYC).", "Together these used 10 vCPU-minutes."]}}